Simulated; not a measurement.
{"formula": "RbVOF3", "space_group": "Pbam", "property": "magnetic ordering temperature, exchange couplings and magnons", "method": {"name": "r²SCAN+U (U = 1 eV on V) fit to collinear orders' energies, with a classical Monte Carlo", "program": "The DFT code and UppASD 6.0.2", "known_error": "On oxides and fluorides with a U it was mostly too low, and came within a quarter of the measured ordering temperature for 7 of 9 in our first test but only 1 of 11 in a second, where it gave 0.1 to 2 times the measured one, and it was far too high for a ferromagnetic iodide."}, "notes": ["The couplings are from the energies of collinear orders, with the relaxed crystal held. 14 runs were made, in cells of up to 48 atoms. The k-meshes have 12 to 24 points.", "The Curie–Weiss temperature is much rougher than an ordering temperature, and can have the wrong sign where couplings compete.", "A coupling's neighbours are the number of such pairs that an atom of its first site has, on average.", "With the same couplings, quantum spins S would have mean-field and Curie–Weiss temperatures (S + 1)/S times as large as these classical ones.", "With a U the couplings and magnons may still be too strong. Classical spins order too low, which can hide that in the temperature.", "The remaining notes are on the crystal's structure and ground state.", "In our tests on five chlorides and bromides, the gap in r²SCAN with a U was up to 1.5 eV too narrow. We have tested no fluoride, whose gap may be several eV too narrow.", "r²SCAN+U can choose the wrong magnetic order, or give one to a crystal that really has none.", "A U can give moments to a compound with one d electron that really has none, as it does the metal SrVO₃, and VO₂, whose ions really pair."], "caution": "Some of these results are doubtful; see the notes after them.", "values": {"neel_temperature_K": null, "mean_field_temperature_K": 33, "curie_weiss_temperature_K": -29, "model_keeps_the_order": true, "magnon_bandwidth_meV": 18, "fastest_magnon_speed_km_per_s": 9.4, "mean_spins_with_what_they_induce_μB": {"V": 1.0}, "chief_couplings": [{"pair": "V–V", "distance_Å": 3.34, "neighbours": 1, "spins": "parallel", "J_meV": 0.46}, {"pair": "V–V", "distance_Å": 3.88, "neighbours": 2, "spins": "opposed", "J_meV": -4.02}, {"pair": "V–V", "distance_Å": 5.12, "neighbours": 2, "spins": "opposed", "J_meV": 0.02}, {"pair": "V–V", "distance_Å": 5.3, "neighbours": 1, "spins": "opposed", "J_meV": -0.04}, {"pair": "V–V", "distance_Å": 5.85, "neighbours": 2, "spins": "half opposed", "J_meV": 0.0}, {"pair": "V–V", "distance_Å": 6.88, "neighbours": 2, "spins": "half opposed", "J_meV": 0.0}]}, "structure": {"cell": {"a": 8.601, "b": 11.533, "c": 3.88}, "sites": [["Rb", "4g", 0.0101, 0.2191, 0], ["V", "4h", 0.1928, 0.4827, 0.5], ["O", "4h", 0.1564, 0.0637, 0.5], ["F", "4g", 0.1656, 0.4658, 0], ["F", "4h", 0.0322, 0.6035, 0.5], ["F", "4h", 0.234, 0.8291, 0.5]], "relaxed_in": "r²SCAN+U (U = 1 eV on V)", "starting_structure": "a measured one from the Crystallography Open Database"}, "ground_state": {"method": "r²SCAN+U", "program": "dft", "energy_above_hull_meV_per_atom": 2, "magnetic_order": "antiferromagnetic"}, "notes_on_the_results": {"notes": ["They are fitted to E = −Σ J e·e over pairs of unit vectors, so a positive J favours parallel spins. There are 7 couplings, out to 6.9 Å, which take in those of longer bonds. Of the couplings, 1 is too small to tell from none, and taken as none. The fit misses the energies by 0.00 meV per spin, where those energies span 8.5 meV per spin.", "All of one atom's couplings add up to: V +8.50 meV. In such a sum each counts as positive where it favours this order. In the model, parallel spins lie 8.0 meV per spin above this order, with the structure held.", "This order isn't quite stable in the model, but cooling it in UppASD finds nothing that is lower by a thousandth of its energy.", "In a classical Monte Carlo (UppASD) it orders at 4.3 K, against 33 K in mean field. Its couplings of over a twentieth of the strongest join the spins only into chains. The Monte Carlo's figure then rests on what little holds the order together, and on the shape of the sample that was simulated, so it isn't given as a value. Whether and where the real crystal orders would also depend on quantum fluctuations and on the anisotropy, which is left out.", "The magnons are from linear spin-wave theory without anisotropy. The long waves' speed in the slowest direction couldn't be settled."]}, "run_times": {"this_property": ["r²SCAN+U single point, 10 runs (48 atoms, spin-polarised): from 14 s to 21 s (both of those: 18 k-points) on 16 vCPUs (AMD EPYC), summing to 2.9 min.", "r²SCAN+U single point, 4 runs (24 atoms, 24 k-points, spin-polarised): 25 to 34 s each on 4 vCPUs (AMD EPYC), summing to 1.9 min.", "UppASD, classical Heisenberg Monte Carlo temperature scan with the model's ground state and spin waves (8 spins and 40 couplings per cell, supercells of some thousands of spins): 31 s on 16 vCPUs (AMD EPYC).", "Together these used 62 vCPU-minutes."]}}